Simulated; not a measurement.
{"material": "amorphous Sc₀.₈Ti₀.₂O₁.₆ on monolayer MoTe₂", "family": "amorphous insulators on monolayer channels", "design": {"channel": "MoTe2", "host": "Sc", "guest": "Ti", "share": 0.2, "nitrogen": 0}, "what": "band alignment of amorphous Sc₀.₈Ti₀.₂O₁.₆ and monolayer MoTe₂, as the mean of 16 stacks", "method": "A stack is periodic, with one perfect trigonal prismatic sheet of 12 formula units between the two faces of a film of the insulator. The film was melted and quenched alone by the learned potential PET-MAD, with every mass set to 25 u, and four hydrogens on each face, which extra anions balance (two H₂O in an oxide). Restraints kept it within 21 Å, the anions apart, and each hydrogen on an anion near its face. That potential, with D3's dispersion, laid the sheet on the film and set the stack's height. Then r²SCAN+rVV10 relaxed its atoms for up to about eight steps at Γ, and r²SCAN at one other k-point lined up the sheet and the film's middle by the potentials at their atoms. The insulator's edges are medians over 6 cells of the glass alone, which PET-MAD quenched and r²SCAN relaxed. They are from PBE0 with 1/ε∞ of exact exchange, in one snapshot of PET-MAD's zero-point and 300 K vibrations. The sheet is cut from the 2H crystal, as r²SCAN+rVV10 relaxes that. Its edges are the free sheet's in HSE06, each moved as spin–orbit coupling moves r²SCAN's. The code is our DFT code, but for the crystal, the spin–orbit shifts and the glass's ε∞, which are VASP's. The optical permittivity is from r²SCAN in VASP.", "check_against_measurements": {"summary": "This method failed its check, against 20 barriers for holes by photoemission on MoS₂ and WS₂ of one or more layers. A change of insulator was 1.31 eV off (root mean square), where 0.5 was allowed and predicting no change gives 1.28. The values were 1.0 eV off, and the worst, one each of TiO₂ and ZnO, 2.5 eV. Three changes of channel on silica were 0.95 eV off, against 0.57. Six conduction edges by internal photoemission were from 0.4 eV too low to 1.4 eV too high. These figures are from before hydrogen was tethered to the anions in the melt. The channel's gap, which the barrier for electrons subtracts, is unchecked, as are the density, the permittivity and the bonds.", "properties": {}}, "caveats": ["The barriers rest on the dipoles of the film's faces, which the potential and the assumed amount of hydrogen set, and the standard errors leave that out. The potential feels no long-range field, and nothing keeps a film unpolarised. So a stack's barriers are for the film's middle, between faces whose own can differ by 2 eV. An insulator that is grown on a sheet may meet it quite differently, and its screening of the sheet's gap isn't included.", "A stack has a gap if r²SCAN gives it over 0.3 eV at its one k-point. The others are averaged in, and the mean is unsound if they are the majority.", "By our own rule, a cell is partly crystallised if its cations' strongest Bragg peak is over half a perfect crystal's. Glassy ones have 0.15 to 0.4 of it, and some lie between.", "The hybrid's gaps of these glasses can miss those of real films by about 2 eV either way. Silica's is 9.9 eV against a measured 8.9 (Afanas'ev and Stesmans, 2000).", "The quick quench leaves defects in some films, such as molecules of water, or silicon with under four anions."], "percent_of_stacks_with_a_gap": 100.0, "channel_gap_ev": 1.373, "values": {"electron_barrier_ev": 1.761, "hole_barrier_ev": 2.401, "insulator_gap_ev": 5.536, "density_g_cm3": 3.594, "optical_permittivity": 4.29}, "standard_errors_of_sampling": {"electron_barrier_ev": 0.114, "hole_barrier_ev": 0.094, "insulator_gap_ev": 0.132, "density_g_cm3": 0.029, "optical_permittivity": 0.053}, "standard_deviation_between_stacks_ev": 0.302, "with_the_glass_edges_from": {"r2scan": {"electron_barrier_ev": 0.98, "hole_barrier_ev": 1.58}, "hse06": {"electron_barrier_ev": 1.585, "hole_barrier_ev": 2.243}, "dielectric_dependent_pbe0_at_rest": {"electron_barrier_ev": 1.895, "hole_barrier_ev": 2.552}}, "partly_crystallised_but_counted_with_the_rest": {"stacks": "0 of 16", "cells_of_the_glass": "0 of 6"}, "estimate_for_four_sheets": {"how": "No such stack was calculated. Four free sheets' edges are placed by the potentials at their outermost sheet's atoms, in the monolayer's line-up. They are from a 6×6 k-mesh, which can widen the gap by about 0.1 eV.", "electron_barrier_ev": 1.781, "hole_barrier_ev": 2.394, "channel_gap_ev": 1.36}, "definitions": "The barrier for holes is the channel's valence edge less the insulator's, and that for electrons is the insulator's conduction edge less the channel's. By our own rule, the glass's valence edge passes over one filled level for every 20 anions, which in oxides usually puts it 0.2 to 0.7 eV under the highest, and with nitrogen can put it further. Its conduction edge passes over up to as many empty levels that are spread over fewer than ten atoms.", "run_times": ["r²SCAN and HSE06 on the channel in our DFT code, 2 runs (3 to 12 atoms): 17 to 235 s each on 16 vCPUs (AMD EPYC, Intel Xeon).", "melt, quench and vibrations of the glass with PET-MAD, 6 runs (104 atoms): 1,713 to 5,032 s each on 4 vCPUs (AMD EPYC).", "r²SCAN relaxation of the glass in our DFT code, 6 runs (104 atoms): 136 to 363 s each on 16 vCPUs (AMD EPYC).", "levels of the glass in our DFT code, once with HSE06 and twice with dielectric-dependent PBE0, 6 runs (104 atoms): 237 to 515 s each on 16 vCPUs (AMD EPYC, Intel Xeon).", "melt and quench of the film with PET-MAD, 16 runs (155 atoms): 1,728 to 3,609 s each on 4 vCPUs (AMD EPYC).", "relaxation of the sheet on the film with PET-MAD and D3, 16 runs (191 atoms): 370 to 751 s each on 4 vCPUs (AMD EPYC, Intel Xeon).", "r²SCAN+rVV10 relaxation of the stack in our DFT code, 16 runs (191 atoms): 115 to 387 s each on 16 vCPUs (AMD EPYC, Intel Xeon)."]}